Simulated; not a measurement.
{"formula": "Ba2EuTe3", "space_group": "P-3m1", "property": "magnetic ground state among collinear orders", "method": {"name": "r²SCAN+rVV10", "program": "dft", "known_error": "On compounds whose moments are Eu's in our tests, it told rightly whether a magnet has a net moment or is an antiferromagnet in 40 of 65, gave a net moment to 25 of the 51 antiferromagnets, and gave moments to all 6 that have no magnetic order. Its competing phases and elements may have used any of our builds. Put on one zero, their energies agreed within 0.13 meV per atom in nine of ten, but about one magnetic run in fifty ended in another state."}, "notes": ["The moments are spins alone, and a site's is that within a sphere whose radius is about 0.4 of its atom's shortest bond.", "A label such as Te2 counts that element's sites, in the structure's order.", "The values with spin–orbit coupling rest on a further run, with no atom moved and the spins started along c. All the others leave it out.", "The polarisation is averaged over about 0.1 eV.", "r²SCAN can make the volume of a compound of divalent Eu 5% too small."], "caution": "Some of these results are doubtful; see the notes after them.", "values": {"magnetic_order": "ferromagnetic", "kind_of_order_is_decided_in_this_method": false, "net_moment_μB_per_formula_unit": 7.0, "magnetisation_T": 0.34, "site_moments_μB": {"Eu": 6.91, "Te2": -0.04}, "spin_polarisation_at_fermi_level_percent": 91, "with_spin_orbit": {"sizes_of_spin_moments_μB": {"Eu": 6.87}, "net_spin_moment_μB_per_formula_unit": 6.98}, "without_it_on_the_same_k_points": {"sizes_of_spin_moments_μB": {"Eu": 6.91}, "net_spin_moment_μB_per_formula_unit": 7.0}, "list_of_orders": [{"order": "parallel spins", "energy_meV_per_magnetic_atom": 0}, {"order": "spins opposed in none of the Eu–Eu pairs at 4.84 Å and all at 11.91 Å", "energy_meV_per_magnetic_atom": 0.4}, {"order": "spins opposed in 2/3 of the Eu–Eu pairs at 4.84 Å and all at 11.91 Å", "energy_meV_per_magnetic_atom": 4.9}, {"order": "spins opposed in 2/3 of the Eu–Eu pairs at 4.84 Å and none at 11.91 Å", "energy_meV_per_magnetic_atom": 5.0}]}, "structure": {"cell": {"a": 4.837, "c": 11.906}, "sites": [["Ba", "2d", "1/3", "2/3", 0.326], ["Eu", "1a", 0, 0, 0], ["Te", "1b", 0, 0, 0.5], ["Te", "2d", "1/3", "2/3", 0.8491]], "relaxed_in": "r²SCAN+rVV10", "starting_structure": "a calculated one from the Open Quantum Materials Database"}, "ground_state": {"method": "r²SCAN+rVV10", "program": "dft", "energy_above_hull_meV_per_atom": 15}, "notes_on_the_results": {"notes": ["By their coarse meshes of k-points, the list's energies can be several meV off.", "The magnetic order is undecided, since the lowest states are too close to rank with confidence. One of them has opposed spins and no net moment, and the values are for another.", "This is the lowest state found from six collinear starts. The list's distances and energies, per Eu, are from rougher runs with fewer k-points, on the structure relaxed from parallel spins. With the full k-points, and relaxed only where that promised a gain, the best other state lies 0.2 meV per Eu higher.", "The minority spin has a gap of 1.89 eV, with the Fermi level within 0.05 eV of its upper edge. r²SCAN puts europium's filled 4f states too high, which often closes a gap, and then makes its magnetic order and spin polarisation unreliable. In that functional the crystal's electrons nearly fill whole bands, so the real one may well be a semiconductor.", "Spin–orbit coupling takes the ground state's density of states at the Fermi level from 0.13 to 0.84 per eV per atom. So large a change may come from a sharp peak, and is then unreliable.", "r²SCAN+rVV10 can choose the wrong magnetic order in a metal."]}}